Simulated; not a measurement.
{"formula": "Zr3Rh4In", "space_group": "Pmma", "property": "relaxed structure and formation energy", "method": {"name": "r²SCAN", "program": "dft", "known_error": "On alloys and other crystals with few anions or none in our tests, it missed measured formation enthalpies by 0.05 eV per atom and volumes by 1.5% on average. Its competing phases and elements may have used any of our builds. Put on one zero, their energies agreed within 0.13 meV per atom in nine of ten, but about one magnetic run in fifty ended in another state."}, "notes": ["The hull is built from a list of measured and predicted phases of these elements, in the same method. Most of those were relaxed by a learned potential and then loosely by DFT, which in a few left the potential's cell as it was.", "In our tests the cohesive energies of 22 transition metals missed by 0.4 eV per atom on average, and a compound carries its elements' errors in proportion.", "The states at the Fermi level are averaged over about 0.1 eV.", "A label such as Zr1 counts that element's sites, in the structure's order.", "The formation energy is relative to ω-Zr (lower in r²SCAN than its usual form), fcc Rh and tetragonal In.", "Our list of phases has no other structure of this formula, so none was compared."], "values": {"formation_energy_eV_per_atom": -0.805, "energy_above_hull_meV_per_atom": 56, "cohesive_energy_eV_per_atom": 5.96, "band_gap_eV": 0.0, "states_at_fermi_level_per_eV_per_atom": 0.67, "unenhanced_sommerfeld_coefficient_mJ_per_K2_per_mol_of_atoms": 1.57, "density_g_per_cm3": 9.56, "volume_Å3_per_atom": 17.37, "magnetic_order": "none", "dimensions_of_bonding": 3, "is_polar": false, "nearest_neighbours_Å": {"Zr–Rh": 2.74, "Rh–In": 2.85}, "neighbours": {"Zr1": "8 Rh (4 at 2.80 and 4 at 2.81 Å), 2 In at 3.15 Å and 4 Zr (2 at 3.27 and 2 at 3.38 Å)", "Zr2": "8 Rh (2 at 2.74, 4 at 2.80 and 2 at 2.88 Å) and 6 Zr (2 at 3.15, 2 at 3.27 and 2 at 3.38 Å)", "Zr3": "8 Rh (2 at 2.82, 4 at 2.85 and 2 at 2.88 Å), 2 Zr at 3.15 Å and 4 In (2 at 3.23 and 2 at 3.41 Å)", "Rh1": "6 Zr (4 at 2.80 and 2 at 2.85 Å), 2 In at 2.86 Å and 4 Rh (1 at 3.05, 2 at 3.21 and 1 at 3.25 Å)", "Rh2": "6 Zr at 2.74 to 2.88 Å, 2 In at 2.85 Å and 4 Rh (1 at 3.08, 2 at 3.21 and 1 at 3.22 Å)", "In": "8 Rh (4 at 2.85 and 4 at 2.86 Å) and 6 Zr (2 at 3.15, 2 at 3.23 and 2 at 3.41 Å)"}, "lowest_mixture_of_other_formulas": [{"formula": "ZrRh", "space_group": "Pnma", "share_of_atoms": 0.5, "formation_energy_eV_per_atom": -0.871, "structure_is_from": "the Materials Project"}, {"formula": "Rh2ZrIn", "space_group": "I4/mmm", "share_of_atoms": 0.5, "formation_energy_eV_per_atom": -0.85, "structure_is_from": "OQMD"}], "energy_above_that_mixture_meV_per_atom": 56}, "structure": {"cell": {"a": 9.373, "b": 6.298, "c": 4.707}, "sites": [["Zr", "2a", 0, 0, 0], ["Zr", "2e", 0.25, 0, 0.4831], ["Zr", "2f", 0.25, 0.5, 0.4729], ["Rh", "4h", 0, 0.2421, 0.5], ["Rh", "4k", 0.25, 0.2442, 0.9656], ["In", "2b", 0, 0.5, 0]], "relaxed_in": "r²SCAN", "before_relaxation": {"source": "a calculated one from the Alexandria database", "space_group": "Pmma", "cell": {"a": 9.427, "b": 6.379, "c": 4.719}, "sites": [["Zr", "2a", 0, 0, 0], ["Zr", "2e", 0.25, 0, 0.4919], ["Zr", "2f", 0.25, 0.5, 0.488], ["Rh", "4h", 0, 0.2427, 0.5], ["Rh", "4k", 0.25, 0.2431, 0.9849], ["In", "2b", 0, 0.5, 0]]}}, "notes_on_the_results": {"notes": ["DFT reaches this structure both by itself and after a learned potential has taken the relaxation's first steps. No distortion of lower symmetry was looked for, except any that an order of spins or orbitals brings, so the crystal may be unstable against one.", "No lower state came from starting with parallel or opposed spins."]}, "run_times": {"relaxation_and_ground_state": ["The learned potential PET-MAD, first guess at the structure, which DFT may not use (16 atoms): 12 s on 4 vCPUs (AMD EPYC).", "r²SCAN single point, 4 runs (16 atoms): from 26 s (120 k-points, light settings) to 48 s (36 k-points, spin-polarised) on 4 vCPUs (Intel Xeon), summing to 2.5 min.", "r²SCAN single point, 9 runs: from 7 s (16 atoms, 120 k-points, spin-polarised, light settings) to 26 s (32 atoms, 60 k-points, spin-polarised, light settings) on 16 vCPUs, summing to 2.7 min.", "r²SCAN relaxation, 3 runs (16 atoms): from 13 s (140 k-points, 5 steps) to 25 s (320 k-points, 4 steps) on 16 vCPUs (Intel Xeon), summing to 52 s.", "r²SCAN single point with band energies (16 atoms, 180 k-points, bands at 162 k-points): 39 s on 16 vCPUs (Intel Xeon).", "Together these used 78 vCPU-minutes."]}}